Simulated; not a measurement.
{"formula": "MnV2O5", "space_group": "Cmcm", "property": "electric field gradients and quadrupole couplings", "method": {"name": "r²SCAN+U (U = 1.7 eV on Mn and 1 eV on V)", "program": "dft", "known_error": "In our tests on 74 crystals, none a known magnet or with a U, 83 quadrupole couplings lay typically 10% from the measured ones, but small ones can be far off, and in four salts with nearly degenerate d orbitals Fe's Mössbauer splittings were mostly 1.6 to 3 times too large."}, "notes": ["The gradients are for atoms at rest. Vzz is the tensor's principal value of largest size. A coupling is the size of eQVzz/h, for the isotope's tabulated quadrupole moment Q (Stone, IAEA, INDC(NDS)-0833, 2021). A site's number counts its element's sites in the structure's order.", "The gradients are those of the magnetic state, whose order, uneven filling of the orbitals or slight distortion can give a site a gradient or an asymmetry that the structure's symmetry forbids. Where it makes a site's atoms differ, the largest is given. An NQR line leaves out the hyperfine field of that order, which would split it.", "The remaining notes are on the crystal's structure and ground state.", "In our tests on oxides, the gap in r²SCAN with a U missed measured ones by 0.5 eV on average, and was about as often too wide as too narrow.", "r²SCAN+U can choose the wrong magnetic order, or give one to a crystal that really has none."], "caution": "Some of these results are doubtful; see the notes after them.", "structure": {"cell": {"a": 3.771, "b": 9.567, "c": 10.141}, "sites": [["Mn", "4c", 0, 0.1856, 0.25], ["V", "8f", 0, 0.1395, 0.5698], ["O", "4c", 0, 0.7813, 0.25], ["O", "8f", 0, 0.0354, 0.1117], ["O", "8f", 0, 0.3055, 0.0594]], "relaxed_in": "r²SCAN+U (U = 1.7 eV on Mn and 1 eV on V)", "starting_structure": "a calculated one from the Alexandria database"}, "values": {"sites": {"Mn": {"Vzz_1e21_V_per_m2": -0.52, "asymmetry": 0.65, "isotope": "55Mn", "quadrupole_coupling_size_MHz": 4.16, "highest_NQR_line_MHz": 1.17}, "V": {"Vzz_1e21_V_per_m2": 4.38, "asymmetry": 0.7, "Vzz_axis": "along b", "isotope": "51V", "quadrupole_coupling_size_MHz": 5.5, "highest_NQR_line_MHz": 1.12}, "O1": {"Vzz_1e21_V_per_m2": -3.84, "asymmetry": 0.75, "isotope": "17O", "quadrupole_coupling_size_MHz": 2.38, "highest_NQR_line_MHz": 0.656}, "O2": {"Vzz_1e21_V_per_m2": 2.62, "asymmetry": 0.34, "isotope": "17O", "quadrupole_coupling_size_MHz": 1.62, "highest_NQR_line_MHz": 0.476}, "O3": {"Vzz_1e21_V_per_m2": -3.8, "asymmetry": 0.89, "isotope": "17O", "quadrupole_coupling_size_MHz": 2.35, "highest_NQR_line_MHz": 0.633}}}, "ground_state": {"method": "r²SCAN+U", "program": "dft", "energy_above_hull_meV_per_atom": 24, "magnetic_order": "antiferromagnetic"}, "notes_on_the_results": {"notes": ["By Löwdin's projections, V's d orbitals hold 3.18 electrons, and dxy + dx²−y² − (dxz + dyz)/2 − dz² is +0.41, with z along the axis of Vzz. These counts move charge from anions to cations, so they compare only between sites with like neighbours, and to about 0.03 electron. A positive imbalance makes Vzz more positive, but uneven p orbitals, which aren't counted, often outweigh it.", "Where the asymmetry is near 1, Vzz's sign and axis say little.", "The remaining notes are on the crystal's structure and ground state.", "The electrons with a U may settle in several states, and this is the lowest that a search found in this cell."]}, "run_times": {"this_property": ["r²SCAN+U single point with electric field gradients (32 atoms, 108 k-points, spin-polarised): 49 s on 16 vCPUs (AMD EPYC).", "r²SCAN+U single point (32 atoms, 108 k-points, spin-polarised): 1.9 min on 16 vCPUs (Intel Xeon).", "Together these used 44 vCPU-minutes."]}}